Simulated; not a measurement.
{"formula": "SnTaF7", "space_group": "P2_1/m", "property": "effective masses", "method": {"name": "r²SCAN without spin–orbit coupling or phonons, as the bare bands' conductivity masses, averaged over each edge's carriers at 300 K", "program": "The DFT code and BoltzTraP2 26.3.1"}, "notes": ["The layers lie in the bc plane.", "A carrier's mass is the harmonic mean over directions.", "The distance to the next band is the least at one k-point, among the states within 0.1 eV of the edge.", "Spin–orbit coupling on its heavy atoms can change the masses markedly.", "Coordinates of k are in the reciprocal axes of the conventional cell.", "The remaining notes are on the crystal's structure and ground state.", "The gap of a halide in r²SCAN is typically 25 to 35% too narrow, by our tests.", "With spin–orbit coupling a gap in r²SCAN is usually too narrow, so it needn't be nearer the real one than the gap without."], "caution": "Some of these results are doubtful; see the notes after them.", "values": {"electron_mass_mₑ": 7.8, "electron_masses_by_direction_mₑ": {"at 11° from c": 5.8, "along b": 7.3, "at 11° from the normal to the bc plane": 13}, "electron_mass_within_layers_mₑ": 6.5, "electron_density_of_states_mass_mₑ": 13, "effective_density_of_conduction_states_at_300_K_per_cm3": 1.1e+21, "conduction_bottom_at": "zone-boundary point k = (0.5, 0, −0.5)", "distance_to_the_next_conduction_band_eV": 0.0, "hole_mass_mₑ": 5.1, "hole_masses_by_direction_mₑ": {"at 18° from c": 5.0, "along b": 5.0, "at 18° from the normal to the bc plane": 5.3}, "hole_mass_within_layers_mₑ": 5.0, "hole_density_of_states_mass_mₑ": 11, "effective_density_of_valence_states_at_300_K_per_cm3": 9.5e+20, "valence_top_at": "near k = (0.13, 0.12, −0.33)", "distance_to_the_next_valence_band_eV": 0.0}, "structure": {"cell": {"a": 5.009, "b": 7.32, "c": 6.743, "beta": 92.66}, "sites": [["Sn", "2e", -0.0715, 0.25, 0.323], ["Ta", "2e", 0.4555, 0.25, 0.7972], ["F", "2e", 0.1607, 0.25, 0.9637], ["F", "2e", 0.5815, 0.25, 0.5115], ["F", "2e", 0.6205, 0.25, 0.0806], ["F", "4f", 0.2096, 0.0693, 0.6578], ["F", "4f", 0.3179, 0.545, 0.1981]], "relaxed_in": "r²SCAN", "starting_structure": "a calculated one from the Open Quantum Materials Database"}, "ground_state": {"method": "r²SCAN", "program": "dft", "energy_above_hull_meV_per_atom": 0, "magnetic_order": "none"}, "notes_on_the_results": {"notes": ["The remaining notes are on the crystal's structure and ground state.", "The crystal's relaxation moved far from the starting structure."], "on_the_method": {"known_error": "We have no test on bands as narrow as its electrons' and holes', whose masses depend strongly on the functional, and whose real carriers often hop as small polarons."}}, "run_times": {"this_property": ["r²SCAN single point with band energies, 6 runs (18 atoms, 40 k-points): from 9 s (bands at 65 k-points) to 27 s (bands at 320 k-points) on 16 vCPUs (AMD EPYC), summing to 1.7 min.", "r²SCAN single point with band energies (18 atoms, 40 k-points, bands at 2 k-points): 8 s on 4 vCPUs (AMD EPYC).", "BoltzTraP2, band interpolation and Boltzmann transport (18 atoms, 6 bands, 761 irreducible k-points): 26 s on 4 vCPUs (AMD EPYC).", "Together these used 30 vCPU-minutes."]}}